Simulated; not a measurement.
{"formula": "PoO2", "space_group": "Fm-3m", "property": "point defect", "of": {"defect": "Zr on Po's site"}, "method": {"name": "HSE06 supercell at one k-point, with the atoms held where r²SCAN left them after a search in PBEsol, and corrected for its size", "program": "VASP 6.6.1, with our DFT code for the band gap and the permittivities, and pydefect 0.10.1 for the correction", "known_error": "This sort of defect wasn't checked systematically, but donors' levels deeper than 0.1 eV were 0.3 eV from measured ones on average, and anion vacancies' 0.5 eV."}, "notes": ["Charges from +4 to −2 were calculated, in a supercell of 60 atoms whose images lie 10.2 Å apart. There, at one mean-value k-point, away from Γ, VASP relaxed 23 defect structures with PBEsol, and then, with r²SCAN, the best at each charge that the defect held. A relaxation stops, often at its first step in the second functional, once it is predicted to gain under 4 meV more in the first or 8 meV in the second, and that gain is counted. One that runs out of steps may have up to 50 meV left. The size correction (after Kumagai and Oba) uses a static permittivity of over 200.", "An electron that might trap itself beside it wasn't sought. This Zr has no valence electron left to give once the defect's charge is 0, so at +2 and +4 the further holes are on the host's atoms. Only the nearest neighbours are listed, so longer bonds may be left out.", "In such a compound of Po, HSE06's gap may be too wide as well as too narrow, and the levels' depths err with it.", "The remaining notes are on the crystal's structure and ground state.", "A real form can lie above another if it is made at high pressure or temperature. DFT can also misrank two forms, as r²SCAN puts rutile above anatase, and hcp Co above bcc.", "Nearly all the compounds of Po from which the hull is built are copies of like elements' compounds, so a missing competing phase is likelier than usual.", "Without spin–orbit coupling, the gap in r²SCAN of a compound of Pb, Bi or Po can be far wider than the real one, as it is in PbTe and Bi₂Te₃.", "With spin–orbit coupling a gap in r²SCAN is usually too narrow, so it needn't be nearer the real one than the gap without."], "caution": "Some of these results are doubtful; see the notes after them.", "structure": {"cell": {"a": 5.453}, "sites": [["Po", "4a", 0, 0, 0], ["O", "8c", 0.25, 0.25, 0.25]], "relaxed_in": "r²SCAN", "starting_structure": "a measured one from the Crystallography Open Database"}, "values": {"host_band_gap_eV": 2.58, "stable_charges": [4, 2, 0], "further_charges_may_be_stable": true, "transition_levels": [{"charges": "+4/+2", "above_valence_band_eV": 0.64, "below_conduction_band_eV": 1.95}, {"charges": "+2/0", "above_valence_band_eV": 1.1, "below_conduction_band_eV": 1.48}]}, "ground_state": {"method": "r²SCAN", "program": "our DFT code", "energy_above_hull_meV_per_atom": 73, "magnetic_order": "none"}, "notes_on_the_results": {"notes": ["VASP then ran HSE06 on six of the defect's structures and on the perfect cell, with the atoms held. Those are the states that were stable in r²SCAN or might become so, with any other spin that lay lowest in PBEsol but that neither of the two could hold, and the hybrid hasn't tested any other charge. The valence-band top is the perfect cell's highest level, moved by r²SCAN's step from its k-point to the true top, and the gap of 2.6 eV is HSE06's by our DFT code. These values leave out spin–orbit coupling, which narrows the ground state's gap by 0.62 eV.", "As the Fermi level rises through the gap, the defect's charge goes from +4 to +2, then 0. (+4/+2) lies 0.64 eV above the valence-band top and 1.95 eV below the conduction-band bottom. It takes more than one electron at once (negative U), and there the charge +3 lies 0.12 eV higher. (+2/0) lies 1.10 eV above the valence-band top and 1.48 eV below the conduction-band bottom. It takes more than one electron at once, but there the charge +1 lies 0.10 eV higher, so near that a negative U isn't shown. No negative state was found to be stable in the gap.", "Counting from the valence-band top, the study from r²SCAN's energies, in the same gap, has (+4/+2) at 0.64 eV; (+2/0) at 0.76 eV.", "At a charge of 0, it has 8 O at 2.22 to 2.25 Å, where Po had 8 O at 2.36 Å. At a charge of +2, it has 8 O at 2.13 to 2.44 Å, where Po had 8 O at 2.36 Å, and lies 0.3 Å off the site, and one O atom has moved 1.3 Å off its site, and two O have formed a bond of 1.47 Å. At a charge of +4, it has 8 O at 2.12 to 2.39 Å, where Po had 8 O at 2.36 Å, and lies 0.4 Å off the site, and one O atom has moved 1.5 Å off its site, and two O have formed a bond of 1.44 Å.", "At a charge of +3, HSE06 leaves a force of 1.4 eV/Å, net of any in the perfect cell, on an atom of a localised state that misses being stable by 0.12 eV, so that state might gain up to some tenths of an eV by relaxing.", "At a charge of +4 at least one starting structure didn't settle, or rearranged the whole cell, and is left out. Where Zr has a partly filled d or f shell, its levels are less sure, since its structures and spins come from semilocal functionals, and a hybrid too can misplace such a shell.", "The remaining notes are on the crystal's structure and ground state.", "Its volume ends 9% smaller than in the measured structure from which it began, which is beyond the usual error.", "The crystal lies 73 meV per atom above another structure of this formula, one built by analogy with a form of TeO₂, in space group Pbca."]}, "run_times": {"this_property": ["Our DFT code, r²SCAN single point (3 atoms, 6×6×6 k-mesh): 2 s on 4 vCPUs (AMD EPYC).", "Our DFT code, HSE06 single point with band energies (3 atoms, 6×6×6 k-mesh, bands at 2 k-points): 9 s on 16 vCPUs (AMD EPYC).", "Our DFT code, r²SCAN single point with band energies (3 atoms, 432 k-points, bands at 4 k-points): 2 s on 4 vCPUs (AMD EPYC).", "Our DFT code, r²SCAN DFPT Γ-point phonons, permittivity and Born charges with their ground state (3 atoms, 6×6×6 k-mesh, 6×6×6 k-mesh for the field's response in a reduced basis, 10×10×10 k-mesh for the sum of the electric susceptibility): 22 s on 4 vCPUs (Intel Xeon 6975P-C).", "Our DFT code, r²SCAN DFPT Γ-point phonons with their ground state (3 atoms, 1,024 k-points): 1.9 min on 4 vCPUs (AMD EPYC 7R43).", "pydefect, finite-size charge corrections, 32 runs: 1 to 3 s each on 4 vCPUs (AMD EPYC), summing to 77 s.", "Its runs, timed or not, include those on the perfect crystal, and the semilocal search for the defect's structures."]}}